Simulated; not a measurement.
{"formula": "Sr2CuAuSb2", "space_group": "P-6m2", "property": "Mössbauer parameters", "of": {"nucleus": "197Au"}, "method": {"name": "r²SCAN+rVV10", "program": "dft", "known_error": "Those of linear gold(I) were 11 to 38% too small, and those of square-planar gold(III) up to 1.9 mm/s off, most of all where the measured one is near zero."}, "notes": ["Spin–orbit coupling is left out, which can move the gradients at and beside Au and Sb. In our tests it moved some heavy elements' by next to nothing, and Bi's in Bi₂Se₃ by over half.", "The line was fitted to shifts from −1.47 to +2.45 mm/s, so one outside that range may be further off."], "caution": "The crystal's structure or ground state is in some doubt; see the notes after the results.", "values": {"sites": {"Au": {"isomer_shift_mm_per_s": null, "quadrupole_splitting_mm_per_s": 4.84, "Vzz_1e21_V_per_m2": 45.6, "asymmetry": 0, "Vzz_axis": "along c"}}}, "structure": {"cell": {"a": 4.615, "c": 8.723}, "sites": [["Sr", "2g", 0, 0, 0.2485], ["Cu", "1c", "1/3", "2/3", 0], ["Au", "1f", "2/3", "1/3", 0.5], ["Sb", "1d", "1/3", "2/3", 0.5], ["Sb", "1e", "2/3", "1/3", 0]], "relaxed_in": "r²SCAN+rVV10", "starting_structure": "a calculated one from the Open Quantum Materials Database"}, "ground_state": {"method": "r²SCAN+rVV10", "program": "dft", "energy_above_hull_meV_per_atom": 14, "magnetic_order": "none"}, "notes_on_the_results": {"notes": ["The parameters are for atoms at rest. Velocities are for the γ ray of 77.3 keV. The splitting has the sign of eQVzz, for the ground level's tabulated quadrupole moment Q of +547 mb (Stone, IAEA, INDC(NDS)-0833, 2021).", "At Au the isomer shift comes out as +3.25 mm/s.", "By Löwdin's projections in the DFT code, Au's d orbitals hold 9.68 electrons, and dxy + dx²−y² − (dxz + dyz)/2 − dz² is −0.05, with z along the axis of Vzz. These counts move charge from anions to cations, so they compare only between sites with like neighbours, and to about 0.03 electron. A positive imbalance makes Vzz more positive, but uneven p orbitals, which aren't counted, often outweigh it.", "The isomer shift is against a source in Pt, from the density at the nucleus by a straight line that is fitted to the measured shifts of 12 sites. It misses those by nearly a fifth of their range, so the shift isn't given as a value.", "The remaining notes are on the crystal's structure and ground state.", "The crystal's relaxation began in space group P3m1 with 6 atoms in the primitive cell, and ended within 0.03 Å of the higher symmetry of space group P-6m2.", "The ground state's bands, in r²SCAN+rVV10, touch or overlap only slightly, and that functional can close a real gap."]}, "run_times": {"this_property": ["r²SCAN+rVV10 single point with electric field gradients (6 atoms, 3,087 k-points): 2.2 min on 4 vCPUs (Intel Xeon).", "r²SCAN+rVV10 single point with electric field gradients on a coarser k-mesh as a check (6 atoms, 1,536 k-points): 66 s on 4 vCPUs (Intel Xeon).", "r²SCAN+rVV10 single point (6 atoms, 726 k-points): 35 s on 4 vCPUs (Intel Xeon).", "Together these used 16 vCPU-minutes."]}}